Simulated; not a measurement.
{"material": "amorphous C₅₉H₄₁ at 1.718 g/cm³", "nominal_atomic_percent": {"C": 59.0, "H": 41.0}, "how_its_cells_were_made": "Learned potentials (NEPs) cooled 6 melts of about 141 atoms (starting temperature 4000 K) at 8.8 to 35 K/ps, at the stated density. Of several coolings of each, the amorphous one of lowest energy was annealed by the learned potential PET-MAD. The amorphous ones were 5 from NEP89. VASP, in r²SCAN+rVV10 without spin, then relaxed each glass's atoms at 0 K. Springs hindered gas molecules from forming while it was hot. The density is an input. So fast a quench leaves far more dangling bonds than a real film has, and the composition may really crystallise or unmix.", "remarks": ["Some of these results are doubtful; see the notes after them."], "cells": 5, "density": {"method": "It's an input.", "g_per_cm3": 1.72}, "pressure": {"method": "The static pressure at that density, in r²SCAN+rVV10 by our DFT code.", "known_error": "It was within 1.5 GPa of VASP's in 19 films. It depends on the quench, and isn't a prediction of a deposited film's stress.", "gpa": 3.3}, "thermal_conductivity": {"method": "Calculated by the harmonic theory of Allen and Feldman, in r²SCAN+rVV10 without spin, by our plane-wave PAW DFT code. That relaxed each cell's atoms again at its volume, to 0.003 eV/Å, and found its force constants by perturbation theory, at 500 eV and the k-point (¼, ¼, ¼). They were interpolated to 4×4×4 wavevectors. The long-ranged forces of the Born charges are left out in every cell, where the filled and empty levels at that k-point, which may be a defect's, lie within 0.5 eV, and the levels there are smeared by 0.05 eV. A mode's diffusivity sums its couplings to the others by the heat flux, and we gave that sum's delta function a Gaussian's standard deviation of 2.4 to 2.5 meV, which is four spacings of the lower half of the modes. The modes have Bose–Einstein statistics, and the structure is frozen at every temperature. Anharmonicity, the long free paths of sound waves, any electrons' heat and a film's interfaces are left out.", "known_error": "It failed its check, and can read far too low. For 17 films of silicon nitride, silicon and carbon at room temperature, it gave a median 0.7 of the measured value, and 0.4 to 1.0 for eight in ten. It told them apart no better than one constant does. Hydrogenated silicon came out at a third of the measured value, and a bulk diamond-like carbon at under a tenth. Three carbon films read 0.8 to 1.5 at room temperature, and 0.4 to 0.9 at 100 K.", "numerical_tests": "In tests on ten networks' cells, more k-points moved the value at 300 K by 1% or less, and the Born charges' forces by up to 3%. Twice the atoms raised silicon's by 11%. VASP's force constants, with our own sum, agreed within about 1% in one cell.", "at_300_k_w_per_m_k": 0.969, "its_standard_error_over_the_cells": 0.03, "by_cell_at_300_k_w_per_m_k": {"1": 0.919, "2": 0.889, "3": 0.953, "4": 1.0, "5": 1.08}, "thermal_diffusivity_at_300_k_mm2_per_s": 0.552, "by_temperature_w_per_m_k": {"100 K": 0.369, "150 K": 0.563, "200 K": 0.725, "250 K": 0.859, "300 K": 0.969, "400 K": 1.14, "500 K": 1.25, "600 K": 1.33}}, "minimum_thermal_conductivity": {"method": "Cahill and Pohl's formula, for comparison, with the speeds of sound from Voigt's averages of VASP's r²SCAN+rVV10 elastic constants. For those a learned potential proposed how the ions follow a strain.", "known_error": "For 17 films, the value at 300 K was a median 0.75 of the measured one, and 0.55 to 1.5 for eight in ten. It told them apart no better than one constant does.", "longitudinal_and_transverse_speeds_km_per_s": [8.68, 4.77], "at_300_k_w_per_m_k": 1.8, "at_high_temperature_w_per_m_k": 2.7}, "thermodynamics": {"method": "Our harmonic sums over the same r²SCAN+rVV10 modes of our DFT code, at constant volume.", "known_error": "They weren't checked against measurements. They leave out anharmonicity, expansion, the glass transition and the configurational entropy.", "heat_capacity_j_per_g_k": {"100 K": 0.254, "150 K": 0.441, "200 K": 0.632, "250 K": 0.826, "300 K": 1.02, "400 K": 1.39, "500 K": 1.7, "600 K": 1.94}, "vibrational_entropy_at_300_k_j_per_k_and_mole_of_atoms": 5.75, "zero_point_energy_mev_per_atom": 224.0}, "vibrations": {"method": "Our sums over the same harmonic r²SCAN+rVV10 modes and Allen–Feldman diffusivities of our DFT code, with the cells pooled. A participation ratio is 1 where all atoms share a mode's energy equally.", "known_error": "They weren't checked against measurements. In four cells of various glasses, VASP's wavenumbers agreed within about 5 cm⁻¹ (root mean square). So small a cell describes the lowest band poorly, and overstates a localised mode's participation ratio.", "columns": ["per cent of the modes", "their mean diffusivity in mm²/s", "per cent of the conductivity at 300 K", "their mean participation ratio at Γ"], "by_wavenumber_per_cm": {"0 to 200": [5.7, 0.967, 31.6, 0.31], "200 to 400": [10.6, 0.635, 33.5, 0.34], "400 to 600": [9.5, 0.53, 19.2, 0.37], "600 to 800": [9.8, 0.393, 9.6, 0.29], "800 to 1000": [11.1, 0.22, 3.8, 0.23], "1000 to 1200": [10.6, 0.157, 1.5, 0.21], "1200 to 1400": [15.1, 0.107, 0.7, 0.18], "1400 to 1600": [11.7, 0.074, 0.2, 0.13], "1600 to 1800": [2.3, 0.025, 0.0, 0.05], "2800 to 3000": [1.7, 0.002, 0.0, 0.01], "3000 to 3200": [9.6, 0.003, 0.0, 0.02], "3200 to 3400": [2.4, 0.002, 0.0, 0.01]}}, "notes_on_the_results": {"remarks": ["1 of the 6 melts ended with crystallites or stacked layers, and is left out."]}, "run_times": ["r²SCAN+rVV10 relaxation, perturbation theory and Allen–Feldman sums in our DFT code, 5 runs (141 to 142 atoms): 473 to 725 s each on 16 vCPUs (AMD EPYC)."]}